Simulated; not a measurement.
{"formula": "K2EuGeSe5", "space_group": "P2_1/c", "property": "relaxed structure and ground state", "method": {"name": "r²SCAN", "program": "dft", "in_general": "The crystal is relaxed with density functional theory in a plane-wave PAW code, using r²SCAN, a meta-GGA functional, with spin. DFT starts from a learned potential's guess (PET-MAD or PET-OMat) where that lies near the starting structure, and from the starting structure too where the guess goes far. A few collinear magnetic orders are tried wherever a moment survives, and the relaxation keeps the starting symmetry unless such an order lowers it. All this is at 0 K, for perfectly ordered crystals, without zero-point energy, spin–orbit coupling, a Hubbard U or long-range dispersion forces.", "caveats": ["r²SCAN can make the volume of a compound of divalent Eu 5% too small. It also binds trivalent Eu too weakly, by about 0.6 eV for each Eu atom beyond its usual error, in our test against measurement."]}, "notes": ["r²SCAN can make the volume of a compound of divalent Eu 5% too small. It also binds trivalent Eu too weakly, by about 0.6 eV for each Eu atom beyond its usual error, in our test against measurement."], "caution": "Some of these results are doubtful; see the notes after them.", "values": {"volume_Å3_per_atom": 29.21, "density_g_per_cm3": 4.41, "formation_energy_eV_per_atom": -1.202, "cohesive_energy_eV_per_atom": 3.47, "band_gap_eV": 0.28, "least_direct_gap_eV": 0.28, "magnetic_order": "ferromagnetic", "net_spin_moment_μB_per_formula_unit": 7.0, "largest_atomic_spin_moment_μB": 6.84}, "structure": {"cell": {"a": 11.826, "b": 10, "c": 8.894, "beta": 90.51}, "sites": [["K", "4e", 0.039, 0.2048, 0.0202], ["K", "4e", 0.2005, 0.5471, 0.8719], ["Eu", "4e", 0.484, 0.2262, 0.1068], ["Ge", "4e", 0.2534, 0.0189, 0.7991], ["Se", "4e", 0.0702, 0.5102, 0.1996], ["Se", "4e", 0.2547, 0.6417, 0.501], ["Se", "4e", 0.2892, 0.2401, 0.872], ["Se", "4e", 0.4063, 0.5337, 0.1371], ["Se", "4e", 0.4173, 0.5668, 0.6671]], "relaxed_in": "r²SCAN", "starting_structure": "a measured one from the Crystallography Open Database", "before_relaxation": {"space_group": "P2_1/c", "cell": {"a": 11.806, "b": 9.963, "c": 8.946, "beta": 91.19}, "sites": [["K", "4e", 0.0559, 0.1995, 0.0395], ["K", "4e", 0.1978, 0.5559, 0.8743], ["Eu", "4e", 0.4837, 0.2306, 0.1053], ["Ge", "4e", 0.253, 0.0207, 0.7908], ["Se", "4e", 0.0697, 0.5143, 0.1945], ["Se", "4e", 0.2468, 0.6306, 0.5004], ["Se", "4e", 0.2878, 0.2446, 0.8572], ["Se", "4e", 0.4037, 0.5381, 0.1352], ["Se", "4e", 0.4079, 0.566, 0.6589]]}}, "measured": ["Measured at 167 K: a = 11.806 Å, b = 9.963 Å, c = 8.946 Å and β = 91.19° (Evenson and Dorhout, Inorganic Chemistry, 2001; COD 4319633). The relaxed volume is the same. In the measured cell, the relaxed fractional coordinates put every atom within 0.27 Å of its measured place. One Se atom's nearest Se in the measured crystal lies at 2.44 Å, and in the relaxed one those two lie 2.53 Å apart. Either the calculation or the measurement may be at fault, since published coordinates are often much less sure than the cell."], "notes_on_the_results": {"notes": ["Relaxed K₂EuGeSe₅: space group P2_1/c, 36 atoms in the primitive cell, 29.21 Å³ per atom, 4.41 g/cm³", "Neighbours: K1 has 6 Se at 3.27 to 3.68 Å [2 more Se at 4.31 to 4.32 Å]. K2 has 7 Se at 3.16 to 3.50 Å. Eu has 9 Se at 3.08 to 3.49 Å. Ge has 4 Se at 2.34 to 2.41 Å [GeSe₄ tetrahedron, angles 101 to 117°]. Se1 has 1 Ge at 2.35 Å and 6 K at 3.31 to 3.68 Å. Se2 has 1 Ge at 2.41 Å, 1 Se at 2.53 Å (Ge–Se–Se 104°), 1 Eu at 3.35 Å and 3 K (1 at 3.38, 1 at 3.50 and 1 at 3.53 Å). Se3 has 1 Ge at 2.34 Å, 2 Eu at 3.10 and 3.33 Å and 2 K at 3.24 and 3.27 Å. Se4 has 1 Ge at 2.38 Å, 1 Se at 2.89 Å, 3 Eu (1 at 3.22, 1 at 3.24 and 1 at 3.49 Å) and 1 K at 3.38 Å. Se5 has 2 Se at 2.53 and 2.89 Å, 3 Eu (1 at 3.08, 1 at 3.11 and 1 at 3.14 Å) and 1 K at 3.16 Å. The shortest K–Ge distance is 3.72 Å and K–K 3.89 Å.", "DFT ends in this structure both from the starting structure and from a learned potential's guess.", "Formation energy: −1.202 eV per atom, from bcc K (space group Im-3m), distorted bcc Eu (space group Cmme, antiferromagnetic in r²SCAN), Ge (space group Fd-3m) and trigonal Se (space group P3_121).", "Magnetism: undecided, since the lowest states are too close to rank with confidence. One has opposed spins and no net moment, and the results here are for another, which is ferromagnetic, with a net moment of 7.00 μB per formula unit (μ₀M = 0.310 T). The moments within atomic spheres, whose radii are about 0.4 of each atom's shortest bond and so grow with it, are Eu 6.84 μB.", "This is the lowest state found from 13 collinear starts. On the structure relaxed from parallel spins, rougher runs with fewer k-points give the states these energies in meV per Eu, by the share of Eu–Eu pairs that are opposed: none at 4.47 Å, none at 4.92 Å, none at 5.62 Å and all at 11.83 Å, 0.0; parallel, 0; none at 4.47 Å, all at 4.92 Å, all at 5.62 Å and all at 11.83 Å, +0.3; none at 4.47 Å, all at 4.92 Å, all at 5.62 Å and none at 11.83 Å, +0.3; all at 4.47 Å, all at 4.92 Å, none at 5.62 Å and all at 11.83 Å, +0.8. With the full k-points, and relaxed only where that promised a gain, the best other state lies within 0.1 meV per Eu of it. The list leaves out further states, from +0.5 up.", "Band gap (r²SCAN): 0.28 eV, direct, at a point near k = (0.18, 0, 0.3). Both edges belong to the majority spin. The valence bands are as high at the zone-boundary point k = (0.5, 0, 0), to within 0.01 eV. But r²SCAN puts europium's filled 4f states too high, so the real gap may be much wider. Here k is in the reciprocal axes of the conventional cell."], "on_the_method": {"caveats": ["The valence bands are as high at the zone-boundary point k = (0.5, 0, 0), to within 0.01 eV. But r²SCAN puts europium's filled 4f states too high, so the real gap may be much wider."]}}, "run_times": {"this_calculation": ["The learned potential PET-OMat, first guess at the structure, which DFT may not use (36 atoms): 11 s on 4 vCPUs (Intel Xeon).", "r²SCAN single point, 24 runs (spin-polarised): from 14 s (36 atoms, 12 k-points, light settings) to 3.8 min (72 atoms, 24 k-points) on 16 vCPUs, summing to 26 min.", "r²SCAN relaxation, 2 runs (36 atoms, spin-polarised): 83 s (12 k-points, 9 steps) and 3.1 min (24 k-points, 10 steps) on 16 vCPUs.", "r²SCAN single point with band energies, 2 runs (36 atoms, 48 k-points, spin-polarised): 1.8 min (bands at 21 k-points) and 3.6 min (bands at 71 k-points) on 16 vCPUs (Intel Xeon).", "Together these used 9.6 vCPU-hours."]}}